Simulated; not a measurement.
{"series": "the step Si–Si + a free H atom → Si• + H–Si, or a bridge of H, at the O vacancy of amorphous SiO₂ in a stack of amorphous SiO₂ on amorphous InGaZnO₄ (model 2), by its depth at interface 1, amorphous InGaZnO₄ under amorphous SiO₂", "what_changes": "its depth, and with it the local bonds and strain, which differ from site to site", "about": "These values are gathered from the members' own records, and the series may have further members that aren't given here. A pair of members is compared in the methods that have both. The methods disagree on it if two put it in opposite orders, each by more than any stated margin, and it's otherwise too close to tell if one is within that margin. Signs are counted likewise. A percentage is null where the mean size is within the margin. Agreement between methods doesn't show that they're right.", "quantities": [{"quantity": "the barrier from the start, in eV", "methods_and_checks": ["Plane-wave PAW DFT, with waves that fade out about a cutoff of 510 eV and end at 561, the one k-point (¼, ¼, ¼) and 0.01 eV of Gaussian smearing. A learned potential proposed each route, and r²SCAN and HSE06 each relaxed its ends and its elastic band, unless a member's note says otherwise. The other hybrids are single points on HSE06's path, and the other functionals on r²SCAN's. Each member has its own lowest route, so the partner atoms can differ, as well as what the series changes. A route has a start and an end. Each is this route's own local minimum, with the reactants or the products side by side, and their lowest form can lie well under it. A site alone was relaxed once from the clean stack's structure, with no search for lower forms. Against 10 measured activation energies of H₂'s reaction with dangling bonds and of the H's loss, with zero-point terms, HSE06 was 0.35 eV off on average (16% of their size). That missed our marks, but beat predicting no change between like cases. The others' mean misses were: HISS 0.36 eV (17%), r²SCAN 0.39 eV (18%). At the Si and Ge of a channel, its barriers counted from H₂ in the gas were on average 0.33 eV too low (21%), and its energies to free an H atom 0.48 eV too high (18%). Some of the measured barriers count from H₂ dissolved in the oxide, which could move that first error by 0.1 eV (6%) either way. Those are all in Si, SiGe, SiC or SiO₂, and no other material's, passivant's or step's energy was checked."], "members": [{"member": "at a depth of 1.8 Å (O204, which was bonded to four O)", "note": "In HSE06 and r²SCAN an atom over 5 Å away moves by over 0.4 Å between the ends, so the energies may include a change in the stack itself.", "HSE06": 0.06, "HISS": 0.06, "LC-ωPBE": 0.07, "r²SCAN": 0.06, "r²SCAN+rVV10": 0.06, "RPBE": 0.06}, {"member": "at a depth of 5.4 Å (O130, which was bonded to four O)", "note": "In HSE06 and r²SCAN the start reacted as it relaxed, so it was relaxed again with Si170–H246 held apart, at about a learned potential's distance. It is no minimum, and energies that count from it depend on that distance. In HSE06 and r²SCAN the program warned that the band's barrier is doubtful. In HSE06 and r²SCAN no point of the path is higher than its start, which stands for the top.", "HSE06": 0.0, "HISS": 0.0, "LC-ωPBE": 0.0, "r²SCAN": 0.0, "r²SCAN+rVV10": 0.0, "RPBE": 0.0}], "agreement": {"margin": 0.05, "all methods": {"on_each_member's_sign": {"agree": 1, "disagree": 0, "too_close_to_tell": 1}, "on_each_pair's_order": {"agree": 1, "disagree": 0}}, "HISS against HSE06": {"on_each_member's_sign": {"agree": 1, "disagree": 0, "too_close_to_tell": 1}, "on_each_pair's_order": {"agree": 1, "disagree": 0}, "mean_difference": 0.0, "mean_absolute_difference_as_percent_of_the_mean_size": null, "mean_absolute_difference_in_changes_between_members_as_percent_of_their_mean_size": 0.0}, "LC-ωPBE against HSE06": {"on_each_member's_sign": {"agree": 1, "disagree": 0, "too_close_to_tell": 1}, "on_each_pair's_order": {"agree": 1, "disagree": 0}, "mean_difference": 0.005, "mean_absolute_difference_as_percent_of_the_mean_size": null, "mean_absolute_difference_in_changes_between_members_as_percent_of_their_mean_size": 16.7}, "r²SCAN against HSE06": {"on_each_member's_sign": {"agree": 1, "disagree": 0, "too_close_to_tell": 1}, "on_each_pair's_order": {"agree": 1, "disagree": 0}, "mean_difference": 0.0, "mean_absolute_difference_as_percent_of_the_mean_size": null, "mean_absolute_difference_in_changes_between_members_as_percent_of_their_mean_size": 0.0}, "r²SCAN+rVV10 against HSE06": {"on_each_member's_sign": {"agree": 1, "disagree": 0, "too_close_to_tell": 1}, "on_each_pair's_order": {"agree": 1, "disagree": 0}, "mean_difference": 0.0, "mean_absolute_difference_as_percent_of_the_mean_size": null, "mean_absolute_difference_in_changes_between_members_as_percent_of_their_mean_size": 0.0}, "RPBE against HSE06": {"on_each_member's_sign": {"agree": 1, "disagree": 0, "too_close_to_tell": 1}, "on_each_pair's_order": {"agree": 1, "disagree": 0}, "mean_difference": 0.0, "mean_absolute_difference_as_percent_of_the_mean_size": null, "mean_absolute_difference_in_changes_between_members_as_percent_of_their_mean_size": 0.0}}}, {"quantity": "the reverse barrier, in eV", "methods_and_checks": ["Plane-wave PAW DFT, with waves that fade out about a cutoff of 510 eV and end at 561, the one k-point (¼, ¼, ¼) and 0.01 eV of Gaussian smearing. A learned potential proposed each route, and r²SCAN and HSE06 each relaxed its ends and its elastic band, unless a member's note says otherwise. The other hybrids are single points on HSE06's path, and the other functionals on r²SCAN's. Each member has its own lowest route, so the partner atoms can differ, as well as what the series changes. A route has a start and an end. Each is this route's own local minimum, with the reactants or the products side by side, and their lowest form can lie well under it. A site alone was relaxed once from the clean stack's structure, with no search for lower forms. Against 10 measured activation energies of H₂'s reaction with dangling bonds and of the H's loss, with zero-point terms, HSE06 was 0.35 eV off on average (16% of their size). That missed our marks, but beat predicting no change between like cases. The others' mean misses were: HISS 0.36 eV (17%), r²SCAN 0.39 eV (18%). At the Si and Ge of a channel, its barriers counted from H₂ in the gas were on average 0.33 eV too low (21%), and its energies to free an H atom 0.48 eV too high (18%). Some of the measured barriers count from H₂ dissolved in the oxide, which could move that first error by 0.1 eV (6%) either way. Those are all in Si, SiGe, SiC or SiO₂, and no other material's, passivant's or step's energy was checked."], "members": [{"member": "at a depth of 1.8 Å (O204, which was bonded to four O)", "note": "In HSE06 and r²SCAN an atom over 5 Å away moves by over 0.4 Å between the ends, so the energies may include a change in the stack itself.", "HSE06": 2.52, "HISS": 2.7, "LC-ωPBE": 2.65, "r²SCAN": 2.6, "r²SCAN+rVV10": 2.62, "RPBE": 2.14}, {"member": "at a depth of 5.4 Å (O130, which was bonded to four O)", "note": "In HSE06 and r²SCAN the start reacted as it relaxed, so it was relaxed again with Si170–H246 held apart, at about a learned potential's distance. It is no minimum, and energies that count from it depend on that distance. In HSE06 and r²SCAN the program warned that the band's barrier is doubtful. In HSE06 and r²SCAN no point of the path is higher than its start, which stands for the top.", "HSE06": 1.07, "HISS": 1.06, "LC-ωPBE": 1.05, "r²SCAN": 1.1, "r²SCAN+rVV10": 1.07, "RPBE": 1.19}], "agreement": {"margin": 0.05, "all methods": {"on_each_member's_sign": {"agree": 2, "disagree": 0}, "on_each_pair's_order": {"agree": 1, "disagree": 0}}, "HISS against HSE06": {"on_each_member's_sign": {"agree": 2, "disagree": 0}, "on_each_pair's_order": {"agree": 1, "disagree": 0}, "mean_difference": 0.085, "mean_absolute_difference_as_percent_of_the_mean_size": 5.3, "mean_absolute_difference_in_changes_between_members_as_percent_of_their_mean_size": 13.1}, "LC-ωPBE against HSE06": {"on_each_member's_sign": {"agree": 2, "disagree": 0}, "on_each_pair's_order": {"agree": 1, "disagree": 0}, "mean_difference": 0.055, "mean_absolute_difference_as_percent_of_the_mean_size": 4.2, "mean_absolute_difference_in_changes_between_members_as_percent_of_their_mean_size": 10.3}, "r²SCAN against HSE06": {"on_each_member's_sign": {"agree": 2, "disagree": 0}, "on_each_pair's_order": {"agree": 1, "disagree": 0}, "mean_difference": 0.055, "mean_absolute_difference_as_percent_of_the_mean_size": 3.1, "mean_absolute_difference_in_changes_between_members_as_percent_of_their_mean_size": 3.4}, "r²SCAN+rVV10 against HSE06": {"on_each_member's_sign": {"agree": 2, "disagree": 0}, "on_each_pair's_order": {"agree": 1, "disagree": 0}, "mean_difference": 0.05, "mean_absolute_difference_as_percent_of_the_mean_size": 2.8, "mean_absolute_difference_in_changes_between_members_as_percent_of_their_mean_size": 6.9}, "RPBE against HSE06": {"on_each_member's_sign": {"agree": 2, "disagree": 0}, "on_each_pair's_order": {"agree": 1, "disagree": 0}, "mean_difference": -0.13, "mean_absolute_difference_as_percent_of_the_mean_size": 13.9, "mean_absolute_difference_in_changes_between_members_as_percent_of_their_mean_size": 34.5}}}, {"quantity": "the reaction energy, in eV", "methods_and_checks": ["Plane-wave PAW DFT, with waves that fade out about a cutoff of 510 eV and end at 561, the one k-point (¼, ¼, ¼) and 0.01 eV of Gaussian smearing. A learned potential proposed each route, and r²SCAN and HSE06 each relaxed its ends and its elastic band, unless a member's note says otherwise. The other hybrids are single points on HSE06's path, and the other functionals on r²SCAN's. Each member has its own lowest route, so the partner atoms can differ, as well as what the series changes. A route has a start and an end. Each is this route's own local minimum, with the reactants or the products side by side, and their lowest form can lie well under it. A site alone was relaxed once from the clean stack's structure, with no search for lower forms. Against 10 measured activation energies of H₂'s reaction with dangling bonds and of the H's loss, with zero-point terms, HSE06 was 0.35 eV off on average (16% of their size). That missed our marks, but beat predicting no change between like cases. The others' mean misses were: HISS 0.36 eV (17%), r²SCAN 0.39 eV (18%). At the Si and Ge of a channel, its barriers counted from H₂ in the gas were on average 0.33 eV too low (21%), and its energies to free an H atom 0.48 eV too high (18%). Some of the measured barriers count from H₂ dissolved in the oxide, which could move that first error by 0.1 eV (6%) either way. Those are all in Si, SiGe, SiC or SiO₂, and no other material's, passivant's or step's energy was checked."], "members": [{"member": "at a depth of 1.8 Å (O204, which was bonded to four O)", "note": "In HSE06 and r²SCAN an atom over 5 Å away moves by over 0.4 Å between the ends, so the energies may include a change in the stack itself.", "HSE06": -2.46, "HISS": -2.64, "LC-ωPBE": -2.58, "r²SCAN": -2.54, "r²SCAN+rVV10": -2.55, "RPBE": -2.08}, {"member": "at a depth of 5.4 Å (O130, which was bonded to four O)", "note": "In HSE06 and r²SCAN the start reacted as it relaxed, so it was relaxed again with Si170–H246 held apart, at about a learned potential's distance. It is no minimum, and energies that count from it depend on that distance. In HSE06 and r²SCAN the program warned that the band's barrier is doubtful. In HSE06 and r²SCAN no point of the path is higher than its start, which stands for the top.", "HSE06": -1.07, "HISS": -1.06, "LC-ωPBE": -1.05, "r²SCAN": -1.1, "r²SCAN+rVV10": -1.07, "RPBE": -1.19}], "agreement": {"margin": 0.05, "all methods": {"on_each_member's_sign": {"agree": 2, "disagree": 0}, "on_each_pair's_order": {"agree": 1, "disagree": 0}}, "HISS against HSE06": {"on_each_member's_sign": {"agree": 2, "disagree": 0}, "on_each_pair's_order": {"agree": 1, "disagree": 0}, "mean_difference": -0.085, "mean_absolute_difference_as_percent_of_the_mean_size": 5.4, "mean_absolute_difference_in_changes_between_members_as_percent_of_their_mean_size": 13.7}, "LC-ωPBE against HSE06": {"on_each_member's_sign": {"agree": 2, "disagree": 0}, "on_each_pair's_order": {"agree": 1, "disagree": 0}, "mean_difference": -0.05, "mean_absolute_difference_as_percent_of_the_mean_size": 4.0, "mean_absolute_difference_in_changes_between_members_as_percent_of_their_mean_size": 10.1}, "r²SCAN against HSE06": {"on_each_member's_sign": {"agree": 2, "disagree": 0}, "on_each_pair's_order": {"agree": 1, "disagree": 0}, "mean_difference": -0.055, "mean_absolute_difference_as_percent_of_the_mean_size": 3.1, "mean_absolute_difference_in_changes_between_members_as_percent_of_their_mean_size": 3.6}, "r²SCAN+rVV10 against HSE06": {"on_each_member's_sign": {"agree": 2, "disagree": 0}, "on_each_pair's_order": {"agree": 1, "disagree": 0}, "mean_difference": -0.045, "mean_absolute_difference_as_percent_of_the_mean_size": 2.5, "mean_absolute_difference_in_changes_between_members_as_percent_of_their_mean_size": 6.5}, "RPBE against HSE06": {"on_each_member's_sign": {"agree": 2, "disagree": 0}, "on_each_pair's_order": {"agree": 1, "disagree": 0}, "mean_difference": 0.13, "mean_absolute_difference_as_percent_of_the_mean_size": 14.2, "mean_absolute_difference_in_changes_between_members_as_percent_of_their_mean_size": 36.0}}}, {"quantity": "the top's height over the separated reactants, with the site neutral, any molecule in the gas and any carrier at the band edge of amorphous InGaZnO₄, in eV", "methods_and_checks": ["Plane-wave PAW DFT, with waves that fade out about a cutoff of 510 eV and end at 561, the one k-point (¼, ¼, ¼) and 0.01 eV of Gaussian smearing. A learned potential proposed each route, and r²SCAN and HSE06 each relaxed its ends and its elastic band, unless a member's note says otherwise. The other hybrids are single points on HSE06's path, and the other functionals on r²SCAN's. Each member has its own lowest route, so the partner atoms can differ, as well as what the series changes. A route has a start and an end. Each is this route's own local minimum, with the reactants or the products side by side, and their lowest form can lie well under it. A site alone was relaxed once from the clean stack's structure, with no search for lower forms. Against 10 measured activation energies of H₂'s reaction with dangling bonds and of the H's loss, with zero-point terms, HSE06 was 0.35 eV off on average (16% of their size). That missed our marks, but beat predicting no change between like cases. The others' mean misses were: HISS 0.36 eV (17%), r²SCAN 0.39 eV (18%). At the Si and Ge of a channel, its barriers counted from H₂ in the gas were on average 0.33 eV too low (21%), and its energies to free an H atom 0.48 eV too high (18%). Some of the measured barriers count from H₂ dissolved in the oxide, which could move that first error by 0.1 eV (6%) either way. Those are all in Si, SiGe, SiC or SiO₂, and no other material's, passivant's or step's energy was checked."], "members": [{"member": "at a depth of 1.8 Å (O204, which was bonded to four O)", "note": "In HSE06 and r²SCAN an atom over 5 Å away moves by over 0.4 Å between the ends, so the energies may include a change in the stack itself.", "HSE06": 0.25, "HISS": 0.22, "LC-ωPBE": 0.25, "r²SCAN": 0.09, "r²SCAN+rVV10": 0.01, "RPBE": 0.45}, {"member": "at a depth of 5.4 Å (O130, which was bonded to four O)", "note": "In HSE06 and r²SCAN the start reacted as it relaxed, so it was relaxed again with Si170–H246 held apart, at about a learned potential's distance. It is no minimum, and energies that count from it depend on that distance. In HSE06 and r²SCAN the program warned that the band's barrier is doubtful. In HSE06 and r²SCAN no point of the path is higher than its start, which stands for the top.", "HSE06": 0.21, "HISS": 0.18, "LC-ωPBE": 0.2, "r²SCAN": 0.03, "r²SCAN+rVV10": -0.05, "RPBE": 0.38}], "agreement": {"margin": 0.05, "all methods": {"on_each_member's_sign": {"agree": 0, "disagree": 0, "too_close_to_tell": 2}, "on_each_pair's_order": {"agree": 0, "disagree": 0, "too_close_to_tell": 1}}, "HISS against HSE06": {"on_each_member's_sign": {"agree": 2, "disagree": 0}, "on_each_pair's_order": {"agree": 0, "disagree": 0, "too_close_to_tell": 1}, "mean_difference": -0.03, "mean_absolute_difference_as_percent_of_the_mean_size": 13.0, "mean_absolute_difference_in_changes_between_members_as_percent_of_their_mean_size": null}, "LC-ωPBE against HSE06": {"on_each_member's_sign": {"agree": 2, "disagree": 0}, "on_each_pair's_order": {"agree": 0, "disagree": 0, "too_close_to_tell": 1}, "mean_difference": -0.005, "mean_absolute_difference_as_percent_of_the_mean_size": 2.2, "mean_absolute_difference_in_changes_between_members_as_percent_of_their_mean_size": null}, "r²SCAN against HSE06": {"on_each_member's_sign": {"agree": 1, "disagree": 0, "too_close_to_tell": 1}, "on_each_pair's_order": {"agree": 0, "disagree": 0, "too_close_to_tell": 1}, "mean_difference": -0.17, "mean_absolute_difference_as_percent_of_the_mean_size": 73.9, "mean_absolute_difference_in_changes_between_members_as_percent_of_their_mean_size": null}, "r²SCAN+rVV10 against HSE06": {"on_each_member's_sign": {"agree": 0, "disagree": 0, "too_close_to_tell": 2}, "on_each_pair's_order": {"agree": 0, "disagree": 0, "too_close_to_tell": 1}, "mean_difference": -0.25, "mean_absolute_difference_as_percent_of_the_mean_size": 108.7, "mean_absolute_difference_in_changes_between_members_as_percent_of_their_mean_size": null}, "RPBE against HSE06": {"on_each_member's_sign": {"agree": 2, "disagree": 0}, "on_each_pair's_order": {"agree": 0, "disagree": 0, "too_close_to_tell": 1}, "mean_difference": 0.185, "mean_absolute_difference_as_percent_of_the_mean_size": 80.4, "mean_absolute_difference_in_changes_between_members_as_percent_of_their_mean_size": null}}}]}